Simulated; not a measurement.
{"formula": "La2Pd15Ag2", "space_group": "R-3m", "property": "orbital make-up of the electronic states", "method": {"name": "r²SCAN, with Löwdin's projections of the states", "program": "our DFT code", "known_error": "In our tests on 61 crystals, our DFT code and VASP agreed within 0.05 eV on a centre and 1 point on a share nine times in ten, but another choice of orbitals often changes a share by 10 to 60% of itself, and typically moves a centre by 0.1 eV, or by 0.3 for an early metal's d and 0.7 for a metal's p."}, "notes": ["Our DFT code projects the states on free atoms' orbitals, made orthogonal by Löwdin's method, and our own script averages over energy, so counts and shares are approximate.", "A shell's centre is the mean energy of the middle 80% of its filled states, over all its element's atoms, and its marks are the means around their 10% and 90% points. Its count includes its share of the bonds, so a formally empty shell has one too.", "Energies are from the Fermi level, and states are counted down to −12 eV, or −17 for La 5d. A shell may have gaps between its marks, so its centre is a mean and needn't be a level. Weight in a distant band can pull a mark far out, and the centre too.", "Densities of states are of both spins, and are converged to about 5%, except beside narrow peaks and in dips. Those at the Fermi level are averaged over about 0.1 eV, so beside a steep edge they take in its tail.", "The rest of the states lies in shells that aren't named, such as most elements' outer s, or in no orbital, as between the atoms. Most metals' empty p shells aren't projected on, so their neighbours' counts and shares take in part of that weight.", "The d shell of La is wide enough to take in part of the neighbours' states, so its weight in the filled states and at the Fermi level can be too high.", "The f shell of La is empty in the free atom, so its count is mixed in from other states, and its weight in the filled states and at the Fermi level depends much on the projection."], "structure": {"cell": {"a": 9.153, "c": 13.63}, "sites": [["La", "6c", 0, 0, 0.3416], ["Pd", "9d", 0.5, 0, 0.5], ["Pd", "18f", 0.307, 0, 0], ["Pd", "18h", 0.1648, 0.8352, 0.4891], ["Ag", "6c", 0, 0, 0.0978]], "relaxed_in": "r²SCAN", "starting_structure": "a calculated one from the Alexandria database"}, "values": {"filled_shells": {"La 5d": {"electrons_per_atom": 1.8, "centre_eV": -2.69, "lower_mark_eV": -4.6, "upper_mark_eV": -0.8}, "La 4f": {"electrons_per_atom": 0.2, "centre_eV": -1.99, "lower_mark_eV": -3.9, "upper_mark_eV": -0.6}, "Pd 4d": {"electrons_per_atom": 9.3, "centre_eV": -2.52, "lower_mark_eV": -4.5, "upper_mark_eV": -0.7}, "Ag 4d": {"electrons_per_atom": 9.8, "centre_eV": -4.36, "lower_mark_eV": -5.2, "upper_mark_eV": -2.4}}, "states_at_the_fermi_level_per_eV_per_atom": 0.99, "mean_states_per_eV_per_atom_in_ranges_from_the_fermi_level": {"−1.5 to 0 eV": 1.56, "−0.3 to 0 eV": 0.98, "0 to 0.3 eV": 0.63, "0 to 1.5 eV": 0.38}, "shares_at_the_fermi_level_percent": {"Pd 4d": 86, "La 5d": 3, "Ag 4d": 1, "the rest": 11}, "states_at_the_fermi_level_per_eV_per_atom_of_its_element": {"La 5d": 0.26, "La 4f": 0.027, "Pd 4d": 1.07, "Ag 4d": 0.058}}, "ground_state": {"method": "r²SCAN", "program": "our DFT code", "energy_above_hull_meV_per_atom": 15, "magnetic_order": "none"}, "notes_on_the_results": {"notes": ["Within 1.5 eV of the Fermi level the density of states, per eV and atom and averaged over about 0.1 eV, is highest (2.39) at −1.20 eV. Within 1.5 eV of the Fermi level it is lowest (0.29) at +0.90 eV."]}, "run_times": {"this_property": ["Our DFT code, r²SCAN single point with density of states (19 atoms, 5×5×5 k-mesh, 10×10×10 k-mesh for the density of states): 59 s on 16 vCPUs (Intel Xeon)."]}}